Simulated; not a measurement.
{"formula": "Ti3Fe4Ge4", "space_group": "Immm", "property": "Bader charges", "method": {"name": "r²SCAN, with Bader's analysis of the density", "program": "our DFT code", "known_error": "In our tests on over 100 crystals, our DFT code's and VASP's mean charges of an element differed by 0.01 e in the median, and by about 0.3 e at most, in perchlorates, where our DFT code's match a calculation with all the electrons."}, "notes": ["Sites are numbered by element in the order of the structure's list, and are given only where an element's atoms differ by 0.05 e or more.", "A Bader charge is not an oxidation state: in a salt it's usually smaller, and in an alloy it also counts how the atoms share the space.", "Our own script averages the atoms' charges, and gives any maximum of the density on a bond between two like atoms of a non-metal or metalloid to those atoms.", "Electrons between the atoms, as in an electride, count as an atom's unless the density has a maximum there.", "The remaining notes are on the crystal's structure and ground state.", "r²SCAN puts the magnetic metals Cr, Fe and Co too low in energy beside many of their compounds, so one that has been made can seem unstable, most of all where that element is among its competing phases.", "r²SCAN can give a metal moments that are too large, or that the real one lacks, and can choose the wrong order."], "values": {"mean_charges_e": {"Ti": 1.37, "Fe": -0.03, "Ge": -1.0}, "charges_of_unlike_sites_e": {"Ge1": -1.15, "Ge2": -0.84}, "mean_basin_volumes_Å3": {"Ti": 10.9, "Fe": 12.9, "Ge": 18.5}}, "structure": {"cell": {"a": 3.537, "b": 6.959, "c": 12.862}, "sites": [["Ti", "2a", 0, 0, 0], ["Ti", "4j", 0.5, 0, 0.3802], ["Fe", "8l", 0, 0.2921, 0.3243], ["Ge", "4h", 0, 0.1954, 0.5], ["Ge", "4i", 0, 0, 0.2196]], "relaxed_in": "r²SCAN", "starting_structure": "a calculated one from the Alexandria database"}, "ground_state": {"method": "r²SCAN", "program": "our DFT code", "energy_above_hull_meV_per_atom": 101, "magnetic_order": "antiferromagnetic"}, "run_times": {"this_property": ["Our DFT code, r²SCAN single point with Bader charges (11 atoms, 648 k-points, spin-polarised): 43 s on 16 vCPUs (AMD EPYC)."]}}